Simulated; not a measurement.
{"formula": "Cu2Ru3O8", "space_group": "C2/m", "property": "orbital make-up of the electronic states", "method": {"name": "r²SCAN+U (U = 3 eV on Cu), with Löwdin's projections of the states", "program": "our DFT code", "known_error": "In our tests on eleven compounds of Cr to Ni, VASP's U, which acts on other orbitals than our DFT code's, gave the d states 1 to 9 points more of the valence edge, in one made the lowest empty state another band's, and moved the d states' centre up by up to 0.4 eV and the anion's p down by up to 0.6 in the five where those were compared, while another choice of orbitals often changes a share by 10 to 60% of itself."}, "notes": ["Our DFT code projects the states on free atoms' orbitals, made orthogonal by Löwdin's method, and our own script averages over energy, so counts and shares are approximate.", "A shell's centre is the mean energy of the middle 80% of its filled states, over all its element's atoms, and its marks are the means around their 10% and 90% points. Its count includes its share of the bonds, so a formally empty shell has one too.", "What a shell has below the lowest energy that is counted, as in the 2s bands of N, O and F, is left out, so its count can be short.", "Energies are from the valence-band top, and states are counted down to −12 eV. A shell may have gaps between its marks, so its centre is a mean and needn't be a level. Weight in a distant band can pull a mark far out, and the centre too.", "The U lowers the filled states of the shell that it acts on and raises the empty ones, so these figures depend on its size.", "The shares of the highest filled and the lowest empty state are means over any states that are degenerate with them. Those within 0.3 eV can differ, since a flatter band nearby can outweigh that state.", "The rest of the states lies in shells that aren't named, such as most elements' outer s, or in no orbital, as between the atoms. Most metals' empty p shells aren't projected on, so their neighbours' counts and shares take in part of that weight.", "The remaining notes are on the crystal's structure and ground state.", "r²SCAN+U can choose the wrong magnetic order, or give one to a crystal that really has none.", "Where Cu is beyond divalent, the gap and the moments can be false: r²SCAN with a U gave both to LaCuO₃, whose films are paramagnetic metals (Wang et al., arXiv:2504.07369, 2025)."], "caution": "The crystal's structure or ground state is in some doubt; see the notes after the results.", "structure": {"cell": {"a": 9.902, "b": 5.577, "c": 5.271, "beta": 101.85}, "sites": [["Cu", "4i", 0.2785, 0, 0.9336], ["Ru", "2a", 0, 0, 0], ["Ru", "4h", 0, 0.2805, 0.5], ["O", "4i", 0.096, 0, 0.3721], ["O", "4i", 0.376, 0, 0.6178], ["O", "8j", 0.1177, 0.241, 0.8612]], "relaxed_in": "r²SCAN+U (U = 3 eV on Cu)", "starting_structure": "a calculated one from the Open Quantum Materials Database"}, "values": {"filled_shells": {"Cu 3d": {"electrons_per_atom": 9.3, "centre_eV": -3.92, "lower_mark_eV": -6.4, "upper_mark_eV": -2.2}, "Ru 4d": {"electrons_per_atom": 5.9, "centre_eV": -3.88, "lower_mark_eV": -7.4, "upper_mark_eV": -0.5}, "O 2p": {"electrons_per_atom": 4.9, "centre_eV": -4.81, "lower_mark_eV": -7.3, "upper_mark_eV": -1.8}}, "shares_within_0.3_eV_of_the_valence_band_top_percent": {"Ru 4d": 58, "O 2p": 30, "Cu 3d": 8, "the rest": 3}, "shares_within_0.3_eV_of_the_conduction_band_bottom_percent": {"Ru 4d": 58, "O 2p": 27, "Cu 3d": 10, "the rest": 5}, "shares_of_the_highest_filled_state_percent": {"Ru 4d": 50, "O 2p": 44, "Cu 3d": 4, "the rest": 2}, "shares_of_the_lowest_empty_state_percent": {"Ru 4d": 51, "O 2p": 25, "Cu 3d": 20, "the rest": 4}}, "ground_state": {"method": "r²SCAN+U", "program": "our DFT code", "energy_above_hull_meV_per_atom": 117, "magnetic_order": "antiferromagnetic"}, "notes_on_the_results": {"notes": ["The remaining notes are on the crystal's structure and ground state.", "In its magnetic order, a distortion strains the crystal by up to 1.5% and shifts atoms by up to 0.03 Å, which is averaged out in the structure that is given.", "The electrons with a U may settle in several states, and this is the lowest that a search found in this cell.", "The crystal has moments on Ru, which has no U, and in our tests on such compounds so narrow a gap in r²SCAN+U was typically a seventh of HSE06's.", "The ground state leaves out spin–orbit coupling, which is strong on Ru, and can change or remove the moments, and with them the order and any gap."]}, "run_times": {"this_property": ["Our DFT code, r²SCAN+U single point with density of states (26 atoms, 120 k-points, 693-point k-mesh for the density of states, spin-polarised): 4.3 min on 16 vCPUs (AMD EPYC)."]}}